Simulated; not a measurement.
{"material": "amorphous SiO₂/largely crystalline HfO₂ with an oxide layer of 50% Ge and 50% Sr, at 3.6×10¹⁴ cations/cm²", "family": "thinner and thicker dipole layers between amorphous silica and largely crystalline hafnia", "design": {"dopant": "Sr", "codopant": "Ge", "share": 50, "cations": 4}, "added_cations_1e14_per_cm2": {"Ge": 1.81, "Sr": 1.81}, "method": "Learned potentials made this structure. NEP89 quenched the two films, and PET-MAD relaxed them, and then, with every mass set to 25 u, melted the middle of the stack at 5000 K, held it at 3200 K for 4.5 ps, cooled it to 1400 K in 9 ps and then to 100 K, and relaxed it. r²SCAN at 500 eV (PAW, Γ point, dipole correction) then relaxed it for up to 12 steps, towards 0.12 eV/Å. Atoms tagged 0 stayed where the potentials put them, and those tagged 2 moved as one body. The undoped stacks' and crystalline oxides' values were calculated beforehand in the DFT code, with the same PAW files. A threshold shift is the vacuum step of a blank, which is the same stack with a layer of HfO₂, less this stack's. The blank's layer has as many cations as this one. What HSE06 adds to the blank is taken from a blank with eight. No cell was tested for whether bonds still join the silica to the hafnia.", "check_against_measurements": "At this dose the method failed its check. With La, Al and Y, mean shifts from the blank were 0.165 V off, where predicting no shift gives 0.166, though the three came out in the measured order. From the stack with no layer, which wasn't the check's zero, they were 0.05 V off. The measured values were interpolated or scaled from other doses, and the other elements and quantities are unchecked at this one. No measured shift was compared for Ge. Measured with Sr alone, in other stacks: the most negative of five caps of unknown dose (Kirsch et al., Applied Physics Letters, 2008), whose shifts were 0.25 to 0.6 V in size (Sivasubramani et al., VLSI Symposium 2007).", "limits": "There is no silicon channel, gate metal or fixed charge, and the layer was put at the interface by hand. The potentials have no explicit long-range electrostatics. PET-MAD's energies favour large dipoles more than r²SCAN's do, so it probably exaggerates differences between layers. The slab's free faces can set its gap. The melt's height is fixed by an assumed volume for each oxide, which the added thickness mostly repeats.", "note": "This is one small glass. Its step scatters from glass to glass by 0.6 to 1.2 V, depending on the layer, so only the mean of many is a prediction. A state's shares are as the DFT code divides it among the atoms, and another division would give other shares.", "zero_of_the_shifts": "The blank only adds HfO₂ to HfO₂, which should shift nothing, yet its vacuum step lies 0.21 ± 0.05 V from that of the stack with no layer, for an unknown cause. So the zero of these shifts is unsure by about that much, and those from the blank were mostly more negative than the measured ones.", "threshold_shift_of_all_cells_V": {"mean": -0.44, "standard_error": 0.072, "cells": 128, "mean_from_the_stack_with_no_layer": -0.226}, "r2SCAN": {"vacuum_step_hafnia_less_silica_eV": -2.581, "slab_gap_eV": 2.867, "highest_filled_state_shares": {"O": 0.96, "Si": 0.02, "Hf": 0.02, "Ge": 0.0, "Sr": 0.0}, "lowest_empty_state_shares": {"O": 0.54, "Si": 0.02, "Hf": 0.22, "Ge": 0.16, "Sr": 0.07}, "threshold_shift_V": 0.715, "largest_force_left_eV_per_angstrom": 0.108, "dopants": {"Ge": {"effective_coordination_number": 4.4, "oxygen_bond_angstrom": 1.8, "share_of_its_oxygens_on_Si": 0.33, "share_of_its_oxygens_on_Hf": 0.78}, "Sr": {"effective_coordination_number": 4.73, "oxygen_bond_angstrom": 2.537, "share_of_its_oxygens_on_Si": 0.1, "share_of_its_oxygens_on_Hf": 1.0}}, "Si_O_Si_bridges": 42, "oxygens_on_one_Si": 12, "O_O_bonds": 0}, "structure_from_the_learned_potentials": {"cell_angstrom": [10.5, 10.5, 28.0], "elements": "O Si O O Si Si O O O O O Si O Si O Si O O Si O O O O Si Si O Si O Si O Si O O O Si Si O O Si O O O Si O Si O Si Si Si O O O Si Si O O O Si O O O O O O O Si O O O O O O O O O Hf Hf O O O O O O O O Hf O O O O O O O Hf O O O O O O Hf Hf O O O O Hf O Hf Hf O O O Hf Hf O O O O Hf O O O Hf O Hf O O O Hf Hf Hf O Hf O Hf O Hf Hf Hf Hf O O Hf Ge O Ge Sr O O O O O Sr", "tags": "1000001100100110001011011011110010101011100100010011000011100010000010102122111222221221122212122111122111111221111212211121222222222211112211111111111111", "positions_angstrom": [[8.48, 9.433, 9.68], [5.124, 1.172, 6.282], [5.323, 3.706, 8.62], [8.865, 1.651, 5.984], [7.66, 2.62, 6.503], [10.136, 1.412, 6.954], [7.697, 1.592, 12.844], [3.694, 0.33, 10.463], [8.237, 4.099, 6.251], [4.528, 6.225, 8.626], [2.394, 7.67, 11.695], [8.641, 9.618, 8.111], [7.549, 8.554, 5.26], [3.628, 0.916, 11.945], [3.121, 2.436, 11.916], [0.167, 6.698, 8.646], [8.772, 8.165, 7.409], [3.753, 8.69, 9.086], [2.804, 9.938, 9.446], [9.89, 0.076, 7.833], [6.337, 4.904, 15.458], [5.134, 1.001, 12.626], [0.75, 8.021, 7.849], [10.262, 7.857, 13.855], [0.999, 8.242, 11.082], [2.434, 0.303, 8.145], [7.339, 8.775, 10.609], [8.177, 5.121, 12.027], [2.336, 3.525, 10.968], [3.363, 4.423, 10.08], [5.025, 7.752, 8.67], [9.002, 6.321, 5.441], [6.294, 1.834, 10.386], [10.246, 2.674, 7.983], [8.721, 2.016, 14.088], [6.013, 2.256, 8.816], [0.143, 8.647, 12.451], [3.163, 4.462, 7.222], [10.471, 2.966, 9.551], [10.133, 4.495, 9.916], [6.806, 9.979, 11.521], [3.552, 1.296, 5.901], [1.809, 5.321, 6.92], [2.069, 1.214, 15.391], [9.44, 5.14, 6.469], [1.423, 5.681, 8.473], [2.34, 0.419, 6.535], [7.873, 6.55, 12.623], [8.935, 7.883, 5.801], [7.305, 10.165, 7.387], [1.425, 9.535, 10.206], [7.706, 2.272, 15.382], [4.047, 4.688, 8.614], [1.264, 8.144, 6.3], [5.156, 1.198, 7.919], [0.493, 4.634, 6.2], [6.186, 8.046, 9.75], [6.57, 1.043, 11.803], [9.667, 2.295, 10.82], [9.471, 5.82, 7.947], [0.996, 1.225, 6.13], [10.416, 8.448, 5.396], [8.057, 7.688, 11.508], [2.024, 6.709, 6.054], [6.22, 2.295, 5.791], [6.49, 9.203, 6.339], [7.465, 2.416, 8.107], [5.609, 8.139, 7.194], [0.088, 7.234, 10.183], [2.268, 9.375, 6.013], [1.552, 2.644, 9.837], [5.518, 10.246, 5.604], [4.392, 5.016, 22.69], [3.0, 3.427, 17.29], [6.876, 10.265, 20.923], [8.351, 3.266, 22.31], [9.572, 6.61, 18.521], [2.138, 9.218, 15.298], [0.598, 10.393, 17.028], [1.627, 3.262, 20.924], [4.394, 8.514, 22.687], [6.874, 3.266, 20.927], [9.599, 3.274, 20.722], [4.395, 1.515, 22.687], [7.822, 7.1, 17.829], [5.762, 5.016, 21.217], [4.352, 10.267, 20.73], [0.307, 3.202, 16.887], [1.356, 4.293, 12.009], [1.627, 6.762, 20.926], [1.952, 1.51, 22.737], [9.646, 1.517, 22.676], [0.227, 1.629, 19.007], [0.513, 5.013, 21.209], [2.913, 10.405, 13.027], [7.206, 8.516, 22.738], [1.951, 5.01, 22.739], [4.597, 10.415, 16.661], [0.146, 8.361, 18.911], [5.638, 1.415, 19.112], [6.674, 5.432, 17.47], [0.516, 8.511, 21.207], [4.348, 6.768, 20.732], [5.256, 5.14, 18.97], [2.663, 6.644, 17.308], [8.372, 4.663, 18.268], [4.441, 3.042, 18.591], [6.424, 6.714, 13.285], [4.147, 7.088, 18.562], [0.517, 1.512, 21.206], [7.207, 1.514, 22.737], [3.1, 1.365, 18.733], [5.499, 8.568, 19.096], [5.308, 6.921, 14.834], [1.681, 1.81, 17.364], [1.952, 8.513, 22.738], [9.554, 3.319, 13.738], [6.876, 6.765, 20.928], [1.629, 10.263, 20.921], [3.962, 0.334, 14.872], [1.092, 6.987, 14.184], [0.106, 6.749, 16.868], [9.645, 5.018, 22.683], [9.885, 3.457, 18.601], [9.647, 8.514, 22.678], [8.352, 6.764, 22.311], [4.347, 3.271, 20.732], [9.599, 6.766, 20.722], [7.205, 5.015, 22.74], [3.097, 3.261, 22.316], [8.353, 10.264, 22.308], [5.764, 1.515, 21.216], [9.602, 10.266, 20.722], [3.099, 10.261, 22.313], [8.976, 6.909, 13.789], [9.831, 4.032, 11.855], [4.836, 2.18, 14.999], [1.426, 8.242, 17.195], [3.099, 6.761, 22.316], [5.765, 8.516, 21.215], [4.432, 10.28, 18.607], [5.322, 6.894, 16.903], [0.394, 5.032, 19.116], [2.751, 8.05, 13.586], [0.64, 10.438, 15.219], [9.805, 0.908, 14.583], [6.168, 3.091, 15.586], [9.079, 10.185, 18.409], [6.032, 3.316, 17.345], [2.95, 8.816, 18.507], [10.092, 8.953, 15.044], [4.602, 8.774, 14.388], [3.591, 6.326, 14.252], [1.648, 5.018, 15.614]]}, "structure_after_r2SCAN": {"cell_angstrom": [10.5, 10.5, 28.0], "elements": "O Si O O Si Si O O O O O Si O Si O Si O O Si O O O O Si Si O Si O Si O Si O O O Si Si O O Si O O O Si O Si O Si Si Si O O O Si Si O O O Si O O O O O O O Si O O O O O O O O O Hf Hf O O O O O O O O Hf O O O O O O O Hf O O O O O O Hf Hf O O O O Hf O Hf Hf O O O Hf Hf O O O O Hf O O O Hf O Hf O O O Hf Hf Hf O Hf O Hf O Hf Hf Hf Hf O O Hf Ge O Ge Sr O O O O O Sr", "tags": "1000001100100110001011011011110010101011100100010011000011100010000010102122111222221221122212122111122111111221111212211121222222222211112211111111111111", "positions_angstrom": [[8.468, 9.442, 9.682], [5.124, 1.172, 6.282], [5.323, 3.706, 8.62], [8.865, 1.651, 5.984], [7.66, 2.62, 6.503], [10.136, 1.412, 6.954], [7.567, 1.66, 12.804], [3.646, 0.362, 10.43], [8.237, 4.099, 6.251], [4.528, 6.225, 8.626], [2.352, 7.635, 11.647], [8.641, 9.618, 8.111], [7.549, 8.554, 5.26], [3.548, 0.947, 11.901], [3.091, 2.481, 11.925], [0.167, 6.698, 8.646], [8.772, 8.165, 7.409], [3.753, 8.69, 9.086], [2.788, 9.927, 9.43], [9.89, 0.076, 7.833], [6.105, 4.95, 15.396], [5.045, 0.958, 12.59], [0.75, 8.021, 7.849], [10.198, 7.814, 13.855], [0.97, 8.237, 11.055], [2.434, 0.303, 8.145], [7.33, 8.775, 10.605], [8.052, 5.085, 11.996], [2.295, 3.561, 10.972], [3.337, 4.435, 10.077], [5.025, 7.752, 8.67], [9.002, 6.321, 5.441], [6.241, 1.824, 10.379], [10.246, 2.674, 7.983], [8.554, 2.05, 14.06], [6.013, 2.256, 8.816], [0.176, 8.627, 12.491], [3.163, 4.462, 7.222], [10.444, 2.956, 9.55], [10.089, 4.485, 9.916], [6.783, 9.968, 11.53], [3.552, 1.296, 5.901], [1.809, 5.321, 6.92], [1.786, 1.297, 15.305], [9.44, 5.14, 6.469], [1.423, 5.681, 8.473], [2.34, 0.419, 6.535], [7.808, 6.534, 12.585], [8.935, 7.883, 5.801], [7.305, 10.165, 7.387], [1.4, 9.532, 10.193], [7.509, 2.372, 15.32], [4.047, 4.688, 8.614], [1.264, 8.144, 6.3], [5.156, 1.198, 7.919], [0.493, 4.634, 6.2], [6.175, 8.039, 9.763], [6.479, 1.024, 11.782], [9.619, 2.277, 10.807], [9.471, 5.82, 7.947], [0.996, 1.225, 6.13], [10.416, 8.448, 5.396], [8.065, 7.689, 11.501], [2.024, 6.709, 6.054], [6.22, 2.295, 5.791], [6.49, 9.203, 6.339], [7.465, 2.416, 8.107], [5.609, 8.139, 7.194], [0.045, 7.233, 10.183], [2.268, 9.375, 6.013], [1.52, 2.659, 9.856], [5.518, 10.246, 5.604], [3.932, 5.012, 22.584], [2.676, 3.398, 17.155], [6.416, 10.261, 20.817], [7.891, 3.261, 22.203], [9.183, 6.594, 18.394], [1.956, 9.323, 15.181], [0.327, 10.418, 16.936], [1.166, 3.258, 20.818], [3.934, 8.51, 22.581], [6.413, 3.262, 20.821], [9.138, 3.27, 20.616], [3.934, 1.511, 22.581], [7.427, 7.126, 17.727], [5.301, 5.012, 21.111], [3.891, 10.263, 20.624], [-0.043, 3.222, 16.806], [1.276, 4.294, 12.02], [1.166, 6.758, 20.82], [1.492, 1.506, 22.631], [9.186, 1.513, 22.57], [-0.197, 1.628, 18.907], [0.053, 5.008, 21.103], [2.768, 10.449, 12.947], [6.746, 8.512, 22.632], [1.491, 5.006, 22.633], [4.347, 10.514, 16.603], [-0.244, 8.336, 18.744], [5.222, 1.408, 19.022], [6.29, 5.457, 17.415], [0.056, 8.507, 21.1], [3.888, 6.763, 20.625], [4.846, 5.124, 18.883], [2.251, 6.601, 17.155], [7.978, 4.676, 18.185], [4.084, 3.038, 18.476], [6.399, 6.81, 13.286], [3.706, 7.085, 18.425], [0.056, 1.507, 21.1], [6.747, 1.51, 22.631], [2.687, 1.376, 18.673], [5.041, 8.563, 19.003], [5.161, 6.981, 14.759], [1.312, 1.818, 17.293], [1.492, 8.509, 22.631], [9.494, 3.289, 13.736], [6.415, 6.761, 20.821], [1.169, 10.259, 20.815], [3.729, 0.394, 14.812], [1.035, 7.006, 14.28], [-0.32, 6.658, 16.735], [9.184, 5.013, 22.577], [9.481, 3.461, 18.483], [9.186, 8.51, 22.572], [7.892, 6.759, 22.204], [3.886, 3.266, 20.626], [9.139, 6.762, 20.616], [6.744, 5.011, 22.634], [2.637, 3.257, 22.21], [7.892, 10.26, 22.201], [5.303, 1.51, 21.11], [9.142, 10.262, 20.616], [2.638, 10.257, 22.207], [8.976, 6.808, 13.72], [9.737, 4.015, 11.827], [4.618, 2.238, 14.875], [1.0, 8.164, 16.944], [2.638, 6.757, 22.21], [5.304, 8.512, 21.109], [3.982, 10.267, 18.507], [4.924, 6.885, 16.816], [-0.006, 5.017, 19.027], [2.63, 8.105, 13.527], [0.442, 10.479, 15.136], [9.503, 0.813, 14.542], [5.938, 3.141, 15.493], [8.749, 10.187, 18.251], [5.695, 3.32, 17.244], [2.535, 8.81, 18.268], [9.983, 8.884, 15.078], [4.438, 8.84, 14.362], [3.505, 6.369, 14.099], [1.4, 4.864, 15.422]]}, "run_times": ["melt and quench of 2 cells with the learned potential PET-MAD, 64 runs (154 atoms): 1,842 to 5,367 s each on 4 vCPUs (AMD EPYC, Intel Xeon).", "r²SCAN relaxation, 128 runs (154 atoms): 109 to 813 s each on 16 vCPUs (AMD EPYC, Intel Xeon).", "HSE06 single point, 4 runs (154 atoms): 447 to 645 s each on 16 vCPUs (AMD EPYC)."]}